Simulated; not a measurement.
{"formula": "La2AgAu4Si3", "space_group": "P-4m2", "property": "electric field gradients and quadrupole couplings", "method": {"name": "r²SCAN", "program": "dft", "known_error": "These runs use's own PAW data, which differ from the ground state's."}, "notes": ["The gradients are for atoms at rest. Vzz is the tensor's principal value of largest size. A coupling is the size of eQVzz/h, for the isotope's tabulated quadrupole moment Q (Stone, IAEA, INDC(NDS)-0833, 2021). A site's number counts its element's sites in the structure's order.", "Spin–orbit coupling is left out, which can move the gradients at and beside Au. In our tests it moved some heavy elements' by next to nothing, and Bi's in Bi₂Se₃ by over half."], "caution": "Some of these results are doubtful; see the notes after them.", "values": {"sites": {"La": {"Vzz_1e21_V_per_m2": 3.63, "asymmetry": 0.11, "isotope": "139La", "quadrupole_coupling_size_MHz": 18.1, "highest_NQR_line_MHz": 3.87}, "Ag": {"Vzz_1e21_V_per_m2": 6.65, "asymmetry": 0.0}, "Au1": {"Vzz_1e21_V_per_m2": -15.8, "asymmetry": 0.0, "Vzz_axis": "along c", "isotope": "197Au", "quadrupole_coupling_size_MHz": 209, "highest_NQR_line_MHz": 105}, "Au2": {"Vzz_1e21_V_per_m2": -12.0, "asymmetry": 0.0, "Vzz_axis": "along c", "isotope": "197Au", "quadrupole_coupling_size_MHz": 159, "highest_NQR_line_MHz": 79.6}, "Au3": {"Vzz_1e21_V_per_m2": 16.9, "asymmetry": 0.27, "Vzz_axis": "at right angles to c", "isotope": "197Au", "quadrupole_coupling_size_MHz": 224, "highest_NQR_line_MHz": 113}, "Si1": {"Vzz_1e21_V_per_m2": -1.33, "asymmetry": 0.0}, "Si2": {"Vzz_1e21_V_per_m2": -0.48, "asymmetry": 0.37}}}, "structure": {"cell": {"a": 4.422, "c": 10.411}, "sites": [["La", "2g", 0, 0.5, 0.2557], ["Ag", "1a", 0, 0, 0], ["Au", "1c", 0.5, 0.5, 0.5], ["Au", "1d", 0, 0, 0.5], ["Au", "2g", 0, 0.5, 0.8601], ["Si", "1b", 0.5, 0.5, 0], ["Si", "2g", 0, 0.5, 0.6284]], "relaxed_in": "r²SCAN", "starting_structure": "a calculated one from the Alexandria database"}, "ground_state": {"method": "r²SCAN", "program": "dft", "energy_above_hull_meV_per_atom": 48, "magnetic_order": "none"}, "notes_on_the_results": {"notes": ["By Löwdin's projections in the DFT code, Au1's d orbitals hold 9.56 electrons, and dxy + dx²−y² − (dxz + dyz)/2 − dz² is +0.03, with z along the axis of Vzz; Au2's d orbitals hold 9.56 electrons, and dxy + dx²−y² − (dxz + dyz)/2 − dz² is +0.02, with z along the axis of Vzz; Au3's d orbitals hold 9.57 electrons, and dxy + dx²−y² − (dxz + dyz)/2 − dz² is −0.05, with z along the axis of Vzz. These counts move charge from anions to cations, so they compare only between sites with like neighbours, and to about 0.03 electron. A positive imbalance makes Vzz more positive, but uneven p orbitals, which aren't counted, often outweigh it.", "The gradient at Au1, Au2 and Au3 is less sure than the known error says. Those of linear gold(I) were 11 to 38% too small, and those of square-planar gold(III) up to 1.9 mm/s off, most of all where the measured one is near zero.", "At La, Ag, Si1 and Si2, a coarser mesh of k-points may change the gradient by up to a quarter, or by 0.04 × 10²¹ V/m² where it is small."]}, "run_times": {"this_property": ["r²SCAN single point with electric field gradients (10 atoms, 1,960 k-points): 3.8 min on 4 vCPUs (Intel Xeon).", "r²SCAN single point with electric field gradients on a coarser k-mesh as a check (10 atoms, 968 k-points): 48 s on 4 vCPUs (Intel Xeon).", "r²SCAN single point (10 atoms, 432 k-points): 40 s on 4 vCPUs (Intel Xeon).", "Together these used 21 vCPU-minutes."]}}